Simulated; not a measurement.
{"formula": "NH6AsO4", "space_group": "I-42d", "property": "relaxed structure and ground state", "method": {"name": "BLYP", "program": "dft", "in_general": "The crystal is relaxed with density functional theory in a plane-wave PAW code, using BLYP, a GGA functional, with spin. DFT starts from a learned potential's guess (PET-MAD or PET-OMat) where that lies near the starting structure, and from the starting structure too where the guess goes far. A few collinear magnetic orders are tried wherever a moment survives, and the relaxation keeps the starting symmetry unless such an order lowers it. All this is at 0 K, for perfectly ordered crystals, without zero-point energy, spin–orbit coupling, a Hubbard U or long-range dispersion forces.", "caveats": ["In the real crystal, the H of each of the shortest hydrogen bonds lies in one of two places at random. Here it lies midway between them."]}, "values": {"volume_Å3_per_atom": 10.45, "density_g_per_cm3": 2.1, "formation_energy_eV_per_atom": -0.801, "band_gap_eV": 4.04, "least_direct_gap_eV": 4.09, "magnetic_order": "none"}, "structure": {"cell": {"a": 7.577, "c": 8.739}, "sites": [["N", "4a", 0, 0, 0], ["H", "8d", 0.3434, 0.25, 0.125], ["H", "16e", 0.0197, 0.6114, 0.3174], ["As", "4b", 0, 0, 0.5], ["O", "16e", 0.0906, 0.6657, 0.8602]], "relaxed_in": "BLYP", "starting_structure": "a calculated one from the Materials Project", "before_relaxation": {"space_group": "I-42d", "cell": {"a": 7.633, "c": 8.01}, "sites": [["N", "4a", 0, 0, 0], ["H", "8d", 0.3428, 0.25, 0.125], ["H", "16e", 0.0155, 0.6114, 0.323], ["As", "4b", 0, 0, 0.5], ["O", "16e", 0.0913, 0.6644, 0.8693]]}}, "notes_on_the_results": {"notes": ["Relaxed NH₆AsO₄: space group I-42d, 24 atoms in the primitive cell, 10.45 Å³ per atom, 2.10 g/cm³", "Neighbours: N has 4 H at 1.04 Å. H1 has 2 O at 1.22 Å (173° apart). H2 has 1 N at 1.04 Å, and faces 1 O at 1.88 Å (N–H···O 164°). As has 4 O at 1.72 Å [AsO₄ tetrahedron]. O has 1 H at 1.22 Å and 1 As at 1.72 Å.", "Formation energy: −0.801 eV per atom, from N₂ molecules, H₂ molecules, grey As (space group R-3m) and O₂ molecules.", "Magnetism: no moments survive from a start with parallel spins.", "Band gap (BLYP): 4.04 eV, indirect, from a point near k = (0.41, 0.41, 0.02) to Γ. The least direct gap is 4.09 eV, at Γ. Here k is in the reciprocal axes of the conventional cell."]}, "run_times": {"this_calculation": ["BLYP single point (24 atoms, 45 k-points, spin-polarised): 10 s on 4 vCPUs (AMD EPYC).", "BLYP relaxation, 2 runs (24 atoms, 45 k-points): 12 s (2 steps) and 46 s (17 steps) on 4 vCPUs (AMD EPYC).", "BLYP relaxation (24 atoms, 192 k-points, 2 steps): 7 s on 16 vCPUs (AMD EPYC).", "BLYP single point with band energies, 2 runs (24 atoms, 45 k-points): 6 s (bands at 14 k-points) and 11 s (bands at 38 k-points) on 4 vCPUs (AMD EPYC).", "Together these used 7.5 vCPU-minutes."]}}